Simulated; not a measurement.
{"formula": "GdCrO4", "space_group": "I4_122", "property": "orbital make-up of the electronic states", "method": {"name": "r²SCAN+U (U = 1 eV on Cr), with Löwdin's projections of the states", "program": "our DFT code", "known_error": "In our tests on eleven compounds of Cr to Ni, VASP's U, which acts on other orbitals than our DFT code's, gave the d states 1 to 9 points more of the valence edge, in one made the lowest empty state another band's, and moved the d states' centre up by up to 0.4 eV and the anion's p down by up to 0.6 in the five where those were compared, while another choice of orbitals often changes a share by 10 to 60% of itself."}, "notes": ["Our DFT code projects the states on free atoms' orbitals, made orthogonal by Löwdin's method, and our own script averages over energy, so counts and shares are approximate.", "A shell's centre is the mean energy of the middle 80% of its filled states, over all its element's atoms, and its marks are the means around their 10% and 90% points. Its count includes its share of the bonds, so a formally empty shell has one too.", "What a shell has below the lowest energy that is counted, as in the 2s bands of N, O and F, is left out, so its count can be short.", "r²SCAN puts Gd's filled 4f states about 3 eV too high, and its empty ones too low.", "Energies are from the valence-band top, and states are counted down to −12 eV. A shell may have gaps between its marks, so its centre is a mean and needn't be a level. Weight in a distant band can pull a mark far out, and the centre too.", "The U lowers the filled states of the shell that it acts on and raises the empty ones, so these figures depend on its size.", "The shares of the highest filled and the lowest empty state are means over any states that are degenerate with them. Those within 0.3 eV can differ, since a flatter band nearby can outweigh that state.", "The rest of the states lies in shells that aren't named, such as most elements' outer s, or in no orbital, as between the atoms. Most metals' empty p shells aren't projected on, so their neighbours' counts and shares take in part of that weight.", "The d shell of Gd is wide enough to take in part of the neighbours' states, so its weight in the filled states can be too high.", "These states are calculated without spin–orbit coupling, which would split Gd 4f.", "The remaining notes are on the crystal's structure and ground state.", "In our tests on oxides, the gap in r²SCAN with a U missed measured ones by 0.5 eV on average, and was about as often too wide as too narrow.", "r²SCAN+U can choose the wrong magnetic order, or give one to a crystal that really has none.", "With a U, an order of the d orbitals can distort a crystal far more than it really does."], "caution": "The crystal's structure or ground state is in some doubt; see the notes after the results.", "values": {"filled_shells": {"Gd 5d": {"electrons_per_atom": 1.1, "centre_eV": -4.61, "lower_mark_eV": -6.0, "upper_mark_eV": -2.6}, "Gd 4f": {"electrons_per_atom": 7.0, "centre_eV": -3.95, "lower_mark_eV": -4.5, "upper_mark_eV": -3.4}, "Cr 3d": {"electrons_per_atom": 3.9, "centre_eV": -4.96, "lower_mark_eV": -6.1, "upper_mark_eV": -1.3}, "O 2p": {"electrons_per_atom": 4.8, "centre_eV": -4.06, "lower_mark_eV": -5.8, "upper_mark_eV": -2.4}}, "shares_within_0.3_eV_of_the_valence_band_top_percent": {"Cr 3d": 47, "O 2p": 44, "Gd 5d": 4, "the rest": 5}, "shares_within_0.3_eV_of_the_conduction_band_bottom_percent": {"Cr 3d": 54, "O 2p": 37, "Gd 5d": 5, "the rest": 4}, "shares_of_the_highest_filled_state_percent": {"O 2p": 49, "Cr 3d": 44, "Gd 5d": 2, "the rest": 4}, "shares_of_the_lowest_empty_state_percent": {"Cr 3d": 56, "O 2p": 31, "Gd 5d": 9, "Gd 4f": 1, "the rest": 3}, "other_spins_edge_below_the_valence_band_top_eV": 2.14, "other_spins_edge_above_the_conduction_band_bottom_eV": 0.67, "top_and_bottom_have_opposite_spins": false}, "structure": {"cell": {"a": 7.195, "c": 6.306}, "sites": [["Gd", "4a", 0, 0, 0], ["Cr", "4b", 0, 0, 0.5], ["O", "16g", 0.0051, 0.6812, 0.9217]], "relaxed_in": "r²SCAN+U (U = 1 eV on Cr)", "starting_structure": "a measured one from the Crystallography Open Database"}, "ground_state": {"method": "r²SCAN+U", "program": "our DFT code", "energy_above_hull_meV_per_atom": 0, "magnetic_order": "ferromagnetic"}, "notes_on_the_results": {"notes": ["The remaining notes are on the crystal's structure and ground state.", "The crystal's structure is within 0.1 Å of space group I4_1/amd.", "The crystal's relaxation began in space group I4_1/amd with 12 atoms in the primitive cell, and didn't keep that symmetry.", "Learned potentials relaxed some other structures of this formula and put them higher, and DFT didn't calculate them, so one may still be lower.", "The electrons with a U may settle in several states, and this is the lowest that a search found in this cell."]}, "run_times": {"this_property": ["Our DFT code, r²SCAN+U single point with density of states (12 atoms, 6×6×6 k-mesh, 12×12×12 k-mesh for the density of states, spin-polarised): 61 s on 16 vCPUs (AMD EPYC)."]}}